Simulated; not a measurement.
{"formula": "Sc5Pt6Al", "space_group": "Immm", "property": "relaxed structure and formation energy", "method": {"name": "r²SCAN", "program": "our DFT code", "known_error": "On alloys and other crystals with few anions or none in our tests, it missed measured formation enthalpies by 0.05 eV per atom and volumes by 1.5% on average. Its competing phases and elements may have used any of our builds. Put on one zero, their energies agreed within 0.13 meV per atom in nine of ten, but about one magnetic run in fifty ended in another state."}, "notes": ["A learned potential took the relaxation's first steps, and DFT finished it. No distortion of lower symmetry was looked for, except any that an order of spins or orbitals brings, so the crystal may be unstable against one.", "The values with spin–orbit coupling rest on a further run, with no atom moved. All the others leave it out. In our tests on six compounds, our DFT code and VASP differed by 0.01 eV per atom on average in the coupling's effect on the formation energy.", "The hull is built from a list of measured and predicted phases of these elements, in the same method. Most of those were relaxed by a learned potential and then loosely by DFT, which in a few left the potential's cell as it was.", "In our tests the cohesive energies of 22 transition metals missed by 0.4 eV per atom on average, and a compound carries its elements' errors in proportion.", "The states at the Fermi level are averaged over about 0.1 eV.", "A label such as Sc1 counts that element's sites, in the structure's order.", "The formation energy is relative to hcp Sc (ferromagnetic in r²SCAN, unlike the real metal; the moments lower that metal by about 40 meV per Sc atom), fcc Pt and fcc Al.", "Our list of phases has no other structure of this formula, so none was compared."], "structure": {"cell": {"a": 4.599, "b": 6.482, "c": 13.802}, "sites": [["Sc", "2a", 0, 0, 0], ["Sc", "4i", 0, 0, 0.3341], ["Sc", "4j", 0.5, 0, 0.1675], ["Pt", "4h", 0, 0.2459, 0.5], ["Pt", "8l", 0, 0.2569, 0.1609], ["Al", "2d", 0.5, 0, 0.5]], "relaxed_in": "r²SCAN", "before_relaxation": {"source": "a calculated one from the Alexandria database", "space_group": "Immm", "cell": {"a": 4.648, "b": 6.393, "c": 14.049}, "sites": [["Sc", "2a", 0, 0, 0], ["Sc", "4i", 0, 0, 0.3325], ["Sc", "4j", 0.5, 0, 0.168], ["Pt", "4h", 0, 0.2441, 0.5], ["Pt", "8l", 0, 0.2551, 0.1586], ["Al", "2d", 0.5, 0, 0.5]]}}, "values": {"formation_energy_eV_per_atom": -1.253, "energy_above_hull_meV_per_atom": 47, "cohesive_energy_eV_per_atom": 6.07, "band_gap_eV": 0.0, "states_at_fermi_level_per_eV_per_atom": 0.48, "unenhanced_sommerfeld_coefficient_mJ_per_K2_per_mol_of_atoms": 1.14, "density_g_per_cm3": 11.48, "volume_Å3_per_atom": 17.15, "magnetic_order": "none", "formation_energy_with_spin_orbit_eV_per_atom": -1.224, "band_gap_with_spin_orbit_eV": 0.0, "states_at_fermi_level_with_spin_orbit_per_eV_per_atom": 0.49, "dimensions_of_bonding": 3, "is_polar": false, "nearest_neighbours_Å": {"Pt–Al": 2.72, "Sc–Pt": 2.78}, "neighbours": {"Sc1": "8 Pt (4 at 2.78 and 4 at 2.83 Å), 2 Al at 3.24 Å and 4 Sc at 3.26 Å", "Sc2": "8 Pt (6 at 2.79 and 2 at 2.91 Å), 4 Sc (2 at 3.24 and 2 at 3.25 Å) and 2 Al at 3.25 Å", "Sc3": "8 Pt at 2.84 Å and 6 Sc (2 at 3.24, 2 at 3.25 and 2 at 3.26 Å)", "Pt1": "6 Sc (2 at 2.79, 2 at 2.83 and 2 at 2.84 Å), 2 Al at 2.80 Å and 6 Pt (1 at 3.19, 4 at 3.20 and 1 at 3.29 Å)", "Pt2": "1 Al at 2.72 Å, 7 Sc at 2.78 to 2.91 Å and 3 Pt (1 at 3.15 and 2 at 3.20 Å)", "Al": "8 Pt (4 at 2.72 and 4 at 2.80 Å) and 6 Sc (2 at 3.24 and 4 at 3.25 Å)"}, "lowest_mixture_of_other_formulas": [{"formula": "ScPt", "space_group": "Cmcm", "share_of_atoms": 0.75, "formation_energy_eV_per_atom": -1.32, "structure_is_from": "OQMD"}, {"formula": "ScPt3Al2", "space_group": "P6_3/mmc", "share_of_atoms": 0.25, "formation_energy_eV_per_atom": -1.243, "structure_is_by_analogy": true}], "energy_above_that_mixture_meV_per_atom": 47}, "notes_on_the_results": {"notes": ["The ScPt in the mixture lies 15 meV per atom below a measured form, which is in space group Pm-3m (COD 1523662).", "No lower state came from starting with parallel spins."]}, "run_times": {"relaxation_and_ground_state": ["The learned potential PET-MAD, first guess at the structure, which DFT may not use (12 atoms): 11 s on 4 vCPUs (AMD EPYC).", "Our DFT code, r²SCAN single point, 4 runs (12 atoms): from 9 s (160 k-points, light settings) to 21 s (160 k-points, spin-polarised, light settings) on 4 vCPUs (AMD EPYC), summing to 63 s.", "Our DFT code, r²SCAN single point (12 atoms, 480 k-points): 12 s on 16 vCPUs (AMD EPYC).", "Our DFT code, r²SCAN relaxation, 2 runs (12 atoms): 16 s (200 k-points, 7 steps) and 20 s (480 k-points, 6 steps) on 16 vCPUs (AMD EPYC).", "Our DFT code, r²SCAN single point with band energies (12 atoms, 240 k-points, bands at 175 k-points): 15 s on 16 vCPUs (AMD EPYC).", "Our DFT code, r²SCAN single point with density of states (12 atoms, 135 k-points, 1,080-point k-mesh for the density of states): 10 s on 16 vCPUs (AMD EPYC).", "Our DFT code, r²SCAN+SOC single point with density of states (12 atoms, 135 k-points, 1,080-point k-mesh for the density of states): 38 s on 16 vCPUs (AMD EPYC).", "Together these used 35 vCPU-minutes."]}}